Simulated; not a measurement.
{"material": "R-3m YOF(0001) on Im-3m Ta(100)", "what": "A dielectric film's permittivity, and the inverse capacitance of its ideal interface, calculated in r²SCAN+rVV10", "check_against_measurements": "The interface capacitance from this method failed its check against measurements, so it is only an ideal, abrupt interface's and shouldn't be taken for a real device's. On six measured capacitors it did worse than guessing, being about 60 m²/F too low for two of amorphous Al₂O₃, for which sapphire stood in, and from 7 too low to 9 too high for the others. The permittivities were far better than guessing, but also missed the bars that were set beforehand: the static one through a few crystals with soft modes, and the electronic one narrowly.", "cell": {"method": "Both lattices are from r²SCAN+rVV10 in VASP, and the electrode is strained to fit the film. This is the pair's smallest fit, whose faces needn't be those that would grow. The learned potential PET-MAD, with D3's dispersion, relaxed 32 placings and chose the endings and how the two lie. r²SCAN+rVV10 in our DFT code then relaxed the stack to 0.01 eV/Å, within any symmetry that it nearly had, and with the electrode's last 3 Å held where that potential left it. The DFT runs have no spin. It wasn't searched for unstable modes, and nothing tests whether the two would react.", "film": {"bulk_lattice_lengths_A": [3.786, 3.786, 18.832], "atoms": 120, "thickness_between_outer_atoms_A": 23.9, "plane_at_the_interface_before_relaxing": "5 F"}, "electrode": {"bulk_lattice_lengths_A": [3.294, 3.294, 3.294], "atoms": 36, "thickness_between_outer_atoms_A": 8.3, "plane_at_the_interface_before_relaxing": "6 Ta", "strain_in_the_plane": "−0.5% and −4.2%"}, "shortest_distance_across": "2.22 Å, from the electrode's Ta to the film's F"}, "definitions": "The permittivity is along the film's normal. For a film of thickness t, 1/C per area is t/(ε ε₀) plus this one interface's inverse capacitance, and a capacitor's other interface adds its own. t counts from where the film would begin if all its atoms had the density of its middle, and each Å by which that plane is moved into the film adds 11.29/ε m²/F. A negative value only means that the film acts thinner than t. The added oxide thickness is the same quantity in Å of SiO₂. The electrode's imperfect screening is included. A small part of that, the Fermi level's rise within its bands, was worked out from its levels outside the program. Here t counts from 1.41 Å above the electrode's highest atom. Our DFT code's own output counts t from the input's dielectric_boundary, midway between the two sides, and lacks that small part, so it prints another value.", "with_relaxed_ions": {"method": "r²SCAN+rVV10, on 4×3 k-points with 0.15 eV of Gaussian smearing. A charged sheet over the film draws in 3×10¹² electrons per cm², and the values come from a straight line through the potential's change in the film. The ions relax in its field, at 0 K, with the film free along its normal and in shear but clamped in its plane. Constant forces cancel those that the first relaxation left.", "program": "Our DFT code (PAW, 500 eV)", "known_error": "The permittivity was a median of 4% from measurements at room temperature, on 39 crystals, but four of the five measured above 30 came out 18 to 110% too high. The inverse capacitance failed its check, and in trials on about 40 stacks a thicker film, a tighter relaxation or an electrode's finer k-mesh moved it by up to 0.8 m²/F, but for one that then fell into another structure.", "warnings": ["Some of these results are doubtful; see the notes after them."], "errors_from_the_lines_bend_and_any_leak_alone": {"permittivity": 0.8, "inverse_capacitance_m2_per_F": 1.0}, "static_permittivity": 11.3, "inverse_interface_capacitance_m2_per_F": -0.7, "added_oxide_thickness_A": -0.2, "notes_on_the_results": {"warnings": ["The gate stack's results may be inaccurate because the permittivity varies by 7.5% near the middle of the film. Use a thicker film of one material."]}}, "with_frozen_ions": {"method": "r²SCAN+rVV10, on 4×3 k-points with 0.15 eV of Gaussian smearing. A charged sheet over the film draws in 3×10¹² electrons per cm², and the values come from a straight line through the potential's change in the film. The ions are frozen.", "program": "Our DFT code (PAW, 500 eV)", "known_error": "The permittivity was 5% too high on average, against 36 measured crystals. This inverse capacitance wasn't compared with measurements. A k-mesh twice as fine moved it by up to 0.3 m²/F on ten electrodes. VASP repeated it within 0.5 on five of the six stacks that had a value in both codes.", "warnings": ["Some of these results are doubtful; see the notes after them."], "why_null": "The inverse capacitance's own estimated error is 1.7 m²/F.", "errors_from_the_lines_bend_and_any_leak_alone": {"permittivity": 0.1, "inverse_capacitance_m2_per_F": 2.0}, "electronic_permittivity": 3.11, "inverse_interface_capacitance_m2_per_F": null, "added_oxide_thickness_A": null, "notes_on_the_results": {"warnings": ["The gate stack's results may be inaccurate because the permittivity varies by 3.6% near the middle of the film. Use a thicker film of one material."]}}, "bulk_crystal": {"method": "The dielectric response of the film's bulk crystal in r²SCAN+rVV10, along the film's normal, at 0 K and in a fixed cell", "program": "our DFT code", "known_error": "Against measurements, the electronic value was 5% too high on average (41 crystals). The static one was a median of 5% off (43), but up to 60% too high where a mode is soft, and over three times too high in rutile.", "pressure_at_this_lattice_GPa": 0.0, "static_permittivity": 11.3, "electronic_permittivity": 3.11}, "structure": {"about": "As relaxed above. The first 120 atoms are the film's.", "cell_in_the_plane_A": [[0.0, 6.558], [-9.465, -3.279]], "symbols": "F Y O O Y F F Y O O Y F F Y O O Y F F Y O O Y F F Y O O Y F F Y O O Y F F Y O O Y F F Y O O Y F F Y O O Y F F Y O O Y F F Y O O Y F F Y O O Y F F Y O O Y F F Y O O Y F F Y O O Y F F Y O O Y F F Y O O Y F F Y O O Y F F Y O O Y F F Y O O Y F Ta Ta Ta Ta Ta Ta Ta Ta Ta Ta Ta Ta Ta Ta Ta Ta Ta Ta Ta Ta Ta Ta Ta Ta Ta Ta Ta Ta Ta Ta Ta Ta Ta Ta Ta Ta", "positions_A": "-7.89 2.19 40.11; -9.78 3.28 39.05; -6.00 1.10 38.48; -6.00 3.28 36.80; -6.00 1.10 36.24; -7.89 2.19 35.19; -6.00 1.10 33.83; -7.89 2.19 32.78; -7.89 0.00 32.23; -7.89 2.19 30.51; -9.78 3.28 29.96; -6.00 1.10 28.91; -6.00 3.28 27.55; -6.00 1.10 26.51; -7.89 2.19 25.95; -6.00 1.10 24.24; -7.89 2.19 23.68; -7.89 0.00 22.63; -7.89 2.18 21.28; -0.32 0.01 20.23; -6.00 1.09 19.67; -6.01 3.29 17.98; -6.00 1.08 17.42; -7.88 2.17 16.42; -4.10 2.19 40.11; -6.00 3.28 39.05; -2.21 1.10 38.48; -2.21 3.28 36.80; -2.21 1.10 36.24; -4.10 2.19 35.19; -2.21 1.10 33.83; -4.10 2.19 32.78; -4.10 0.00 32.23; -4.10 2.19 30.51; -6.00 3.28 29.96; -2.21 1.10 28.91; -2.21 3.28 27.55; -2.21 1.10 26.51; -4.10 2.19 25.95; -2.21 1.09 24.24; -4.10 2.19 23.68; -4.10 0.00 22.64; -4.11 2.19 21.28; -6.00 3.28 20.24; -2.21 1.09 19.69; -2.21 3.25 17.95; -2.22 1.08 17.39; -4.24 2.23 16.34; -6.00 -1.09 40.11; -7.89 0.00 39.05; -4.10 4.37 38.48; -4.10 0.00 36.80; -4.10 4.37 36.24; -6.00 -1.09 35.19; -4.10 4.37 33.83; -6.00 -1.09 32.78; -6.00 3.28 32.23; -6.00 -1.09 30.51; -7.89 0.00 29.96; -4.10 4.37 28.91; -4.10 0.00 27.55; -4.10 4.37 26.51; -6.00 -1.09 25.95; -4.10 4.37 24.24; -6.00 -1.09 23.68; -6.00 3.28 22.64; -5.99 -1.09 21.28; -7.89 0.00 20.23; -4.10 4.37 19.67; -4.09 0.02 17.98; -4.10 4.36 17.42; -5.86 -1.05 16.34; -9.78 -1.09 40.11; -2.21 3.28 39.05; -7.89 -2.18 38.48; -7.89 0.00 36.80; -7.89 -2.18 36.24; -9.78 -1.09 35.19; -7.89 -2.18 33.83; -9.78 -1.09 32.78; -9.78 3.28 32.23; -0.32 2.19 30.51; -2.21 3.28 29.96; -7.89 -2.18 28.91; -7.89 0.00 27.55; -7.89 -2.18 26.51; -9.78 -1.09 25.95; -7.89 -2.18 24.24; -9.78 -1.09 23.68; -9.78 -3.27 22.63; -0.32 2.20 21.28; -2.20 3.28 20.23; -7.89 -2.18 19.69; -7.89 -0.03 17.95; -7.88 -2.20 17.39; -9.78 -0.95 16.23; -2.21 5.47 40.11; -4.10 0.00 39.05; -9.78 1.10 38.48; -9.78 -3.28 36.80; -0.32 4.37 36.24; -2.21 5.47 35.19; -0.32 4.37 33.83; -2.21 5.47 32.78; -2.21 3.28 32.23; -2.21 5.47 30.51; -4.10 0.00 29.96; -9.78 1.10 28.91; -0.32 6.56 27.55; -9.78 1.10 26.51; -2.21 5.47 25.95; -0.32 4.37 24.23; -2.21 5.47 23.68; -2.21 3.28 22.64; -2.21 5.46 21.28; -4.10 0.00 20.24; -0.32 4.38 19.65; -0.32 0.04 17.96; -9.78 1.10 17.39; -2.22 5.45 16.42; -0.31 4.03 6.00; -8.20 -0.89 7.52; -0.32 4.03 9.18; -8.18 -0.87 10.94; -0.32 4.05 12.64; -8.33 -0.98 14.18; -0.31 0.76 6.00; -8.20 2.39 7.52; -0.31 0.75 9.19; -8.19 2.38 10.94; -0.31 0.75 12.51; -8.31 2.50 14.27; -3.47 4.03 6.00; -1.89 2.39 7.52; -3.47 4.03 9.19; -1.91 2.41 10.94; -3.45 4.05 12.70; -1.76 2.30 14.18; -3.47 0.76 6.00; -1.89 5.67 7.52; -3.48 0.75 9.19; -1.91 5.66 10.94; -3.46 0.73 12.65; -1.78 5.78 14.27; -6.62 4.03 6.00; -5.05 2.39 7.52; -6.62 4.03 9.19; -5.04 2.39 10.99; -6.63 4.01 12.65; -4.93 2.38 14.16; -6.62 0.76 6.00; -5.05 -0.89 7.52; -6.62 0.75 9.19; -5.05 -0.89 10.99; -6.65 0.77 12.69; -5.16 -0.89 14.15"}, "run_times": ["structure search with the learned potential PET-MAD and D3 (156 atoms): 252 s on 16 vCPUs (AMD EPYC).", "r²SCAN+rVV10 relaxation of the stack in our DFT code (156 atoms): 1,608 s on 16 vCPUs (AMD EPYC).", "r²SCAN+rVV10 gating of the stack with frozen ions in our DFT code (156 atoms): 763 s on 32 vCPUs (AMD EPYC).", "r²SCAN+rVV10 gating of the stack with relaxed ions in our DFT code (156 atoms): 3,162 s on 60 vCPUs (Intel Xeon).", "r²SCAN+rVV10 dielectric response of the bulk crystal in our DFT code (6 atoms): 47 s on 16 vCPUs (AMD EPYC)."]}